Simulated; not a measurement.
{"formula": "Hf6AuSn", "space_group": "Pm-3", "property": "relaxed structure and formation energy", "method": {"name": "r²SCAN", "program": "our DFT code", "known_error": "On alloys and other crystals with few anions or none in our tests, it missed measured formation enthalpies by 0.05 eV per atom and volumes by 1.5% on average. Its competing phases and elements may have used any of our builds. Put on one zero, their energies agreed within 0.13 meV per atom in nine of ten, but about one magnetic run in fifty ended in another state."}, "notes": ["A learned potential took the relaxation's first steps, and DFT finished it. No distortion of lower symmetry was looked for, except any that an order of spins or orbitals brings, so the crystal may be unstable against one.", "The values with spin–orbit coupling rest on a further run, with no atom moved. All the others leave it out. In our tests on six compounds, our DFT code and VASP differed by 0.01 eV per atom on average in the coupling's effect on the formation energy.", "The hull is built from a list of measured and predicted phases of these elements, in the same method. Most of those were relaxed by a learned potential and then loosely by DFT, which in a few left the potential's cell as it was.", "In our tests the cohesive energies of 22 transition metals missed by 0.4 eV per atom on average, and a compound carries its elements' errors in proportion.", "The states at the Fermi level are averaged over about 0.1 eV.", "The formation energy is relative to hcp Hf, fcc Au and grey Sn.", "Our list of phases has no other structure of this formula, so none was compared.", "r²SCAN puts grey tin, the reference for Sn, about 0.1 eV per atom too far below white tin, the metal (against the real difference in Mehl et al., arXiv:2010.07168). So a metal's formation energy can be about 0.1 eV too high for each Sn atom, as our fit to measured intermetallics also finds, with a wide scatter. That changes its energy above the hull only where elemental Sn is a competing phase."], "values": {"formation_energy_eV_per_atom": -0.284, "energy_above_hull_meV_per_atom": 33, "cohesive_energy_eV_per_atom": 5.89, "band_gap_eV": 0.0, "states_at_fermi_level_per_eV_per_atom": 0.51, "unenhanced_sommerfeld_coefficient_mJ_per_K2_per_mol_of_atoms": 1.2, "density_g_per_cm3": 13.85, "volume_Å3_per_atom": 20.79, "magnetic_order": "none", "formation_energy_with_spin_orbit_eV_per_atom": -0.298, "band_gap_with_spin_orbit_eV": 0.0, "states_at_fermi_level_with_spin_orbit_per_eV_per_atom": 0.52, "dimensions_of_bonding": 3, "is_polar": false, "nearest_neighbours_Å": {"Hf–Hf": 2.71, "Hf–Au": 3.06, "Hf–Sn": 3.08}, "neighbours": {"Hf": "10 Hf (1 at 2.71, 1 at 2.79 and 8 at 3.37 Å), 2 Au at 3.06 Å and 2 Sn at 3.08 Å", "Au": "12 Hf at 3.06 Å [icosahedron]", "Sn": "12 Hf at 3.08 Å [icosahedron]"}, "lowest_mixture_of_other_formulas": [{"formula": "Hf2Au", "space_group": "I4/mmm", "share_of_atoms": 0.375, "formation_energy_eV_per_atom": -0.461, "structure_is_from": "the Materials Project"}, {"formula": "Hf5Sn3", "space_group": "P6_3/mcm", "share_of_atoms": 0.333, "formation_energy_eV_per_atom": -0.433, "structure_is_from": "the Materials Project"}, {"formula": "Hf", "share_of_atoms": 0.292}], "energy_above_that_mixture_meV_per_atom": 33}, "structure": {"cell": {"a": 5.499}, "sites": [["Hf", "6f", 0.2461, 0, 0.5], ["Au", "1a", 0, 0, 0], ["Sn", "1b", 0.5, 0.5, 0.5]], "relaxed_in": "r²SCAN", "before_relaxation": {"source": "a calculated one from the Alexandria database", "space_group": "Pm-3", "cell": {"a": 5.52}, "sites": [["Hf", "6f", 0.2466, 0, 0.5], ["Au", "1a", 0, 0, 0], ["Sn", "1b", 0.5, 0.5, 0.5]]}}, "notes_on_the_results": {"notes": ["No lower state came from starting with parallel spins."]}, "run_times": {"relaxation_and_ground_state": ["The learned potential PET-MAD, first guess at the structure, which DFT may not use (8 atoms): 11 s on 4 vCPUs (AMD EPYC).", "Our DFT code, r²SCAN single point, 5 runs (8 atoms): from 8 s (250 k-points, light settings) to 15 s (9×9×9 k-mesh) on 4 vCPUs, summing to 62 s.", "Our DFT code, r²SCAN relaxation (8 atoms, 250 k-points, 5 steps): 17 s on 4 vCPUs (AMD EPYC).", "Our DFT code, r²SCAN single point with band energies (8 atoms, 250 k-points, bands at 98 k-points): 22 s on 4 vCPUs (AMD EPYC).", "Our DFT code, r²SCAN single point with density of states (8 atoms, 108 k-points, 864-point k-mesh for the density of states): 13 s on 4 vCPUs (AMD EPYC).", "Our DFT code, r²SCAN+SOC single point with density of states (8 atoms, 108 k-points, 864-point k-mesh for the density of states): 18 s on 16 vCPUs (AMD EPYC).", "Together these used 13 vCPU-minutes."]}}